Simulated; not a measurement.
{"formula": "PtTe2", "space_group": "R-3m", "property": "electric field gradients and quadrupole couplings", "method": {"name": "r²SCAN+rVV10", "program": "dft", "known_error": "These runs use's own PAW data, which differ from the ground state's."}, "notes": ["The gradients are for atoms at rest. Vzz is the tensor's principal value of largest size.", "Spin–orbit coupling is left out, which can move the gradients at and beside Pt and Te. In our tests it moved some heavy elements' by next to nothing, and Bi's in Bi₂Se₃ by over half.", "We haven't compared a gradient at Pt with measurement, so the known error doesn't cover it."], "caution": "Some of these results are doubtful; see the notes after them.", "values": {"sites": {"Pt": {"Vzz_1e21_V_per_m2": 8.14, "asymmetry": 0.0, "Vzz_axis": "along c"}, "Te": {"Vzz_1e21_V_per_m2": -4.91, "asymmetry": 0.0}}}, "structure": {"cell": {"a": 3.968, "c": 17.907}, "sites": [["Pt", "3a", 0, 0, 0], ["Te", "6c", 0, 0, 0.2549]], "relaxed_in": "r²SCAN+rVV10", "starting_structure": "a calculated one from the Alexandria database"}, "ground_state": {"method": "r²SCAN+rVV10", "program": "dft", "energy_above_hull_meV_per_atom": 26, "magnetic_order": "none"}, "notes_on_the_results": {"notes": ["By Löwdin's projections in the DFT code, Pt's d orbitals hold 8.88 electrons, and dxy + dx²−y² − (dxz + dyz)/2 − dz² is −0.02, with z along the axis of Vzz. These counts move charge from anions to cations, so they compare only between sites with like neighbours, and to about 0.03 electron. A positive imbalance makes Vzz more positive, but uneven p orbitals, which aren't counted, often outweigh it.", "The gradient at Pt is what is left of large parts that cancel.", "At Te, a coarser mesh of k-points may change the gradient by up to a quarter, or by 0.04 × 10²¹ V/m² where it is small.", "The remaining notes are on the crystal's structure and ground state.", "The crystal's relaxation began in space group C2/m with 3 atoms in the primitive cell, and ended within 0.03 Å of the higher symmetry of space group R-3m.", "The crystal lies 26 meV per atom above another structure of this formula, a measured one (COD 1537197) in space group P-3m1."]}, "run_times": {"this_property": ["r²SCAN+rVV10 single point with electric field gradients (3 atoms, 12,544 k-points): 36 s on 16 vCPUs (AMD EPYC).", "r²SCAN+rVV10 single point with electric field gradients on a coarser k-mesh as a check (3 atoms, 4,851 k-points): 1.9 min on 4 vCPUs (Intel Xeon).", "r²SCAN+rVV10 single point (3 atoms, 2,601 k-points): 18 s on 16 vCPUs (AMD EPYC).", "Together these used 22 vCPU-minutes."]}}